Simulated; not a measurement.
{"formula": "Ca3Cu8Ag", "space_group": "R3m", "property": "Bader charges", "method": {"name": "r²SCAN, with Bader's analysis of the density", "program": "our DFT code", "known_error": "In our tests on over 100 crystals, our DFT code's and VASP's mean charges of an element differed by 0.01 e in the median, and by about 0.3 e at most, in perchlorates, where our DFT code's match a calculation with all the electrons."}, "notes": ["Sites are numbered by element in the order of the structure's list, and are given only where an element's atoms differ by 0.05 e or more.", "A Bader charge is not an oxidation state: in a salt it's usually smaller, and in an alloy it also counts how the atoms share the space.", "Our own script averages the atoms' charges, and gives any maximum of the density on a bond between two like atoms of a non-metal or metalloid to those atoms.", "Electrons between the atoms, as in an electride, count as an atom's unless the density has a maximum there."], "structure": {"cell": {"a": 5.137, "c": 25.201}, "sites": [["Ca", "3a", 0, 0, 0], ["Ca", "3a", 0, 0, 0.1294], ["Ca", "3a", 0, 0, 0.5141], ["Cu", "3a", 0, 0, 0.318], ["Cu", "3a", 0, 0, 0.8184], ["Cu", "9b", 0.1674, 0.8326, 0.4003], ["Cu", "9b", 0.1689, 0.8311, 0.9028], ["Ag", "3a", 0, 0, 0.6347]], "relaxed_in": "r²SCAN", "starting_structure": "a calculated one from the Alexandria database"}, "values": {"mean_charges_e": {"Ca": 1.31, "Cu": -0.44, "Ag": -0.38}, "charges_of_unlike_sites_e": {"Cu1": -0.27, "Cu2": -0.61, "Cu3": -0.48, "Cu4": -0.41}, "mean_basin_volumes_Å3": {"Ca": 13.0, "Cu": 16.5, "Ag": 20.7}}, "ground_state": {"method": "r²SCAN", "program": "our DFT code", "energy_above_hull_meV_per_atom": 70, "magnetic_order": "none"}, "run_times": {"this_property": ["Our DFT code, r²SCAN single point with Bader charges (12 atoms, 500 k-points): 1.8 min on 4 vCPUs (Intel Xeon)."]}}